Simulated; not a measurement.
{"formula": "Y5Co2Au2", "space_group": "P-1", "property": "magnetic ground state among collinear orders", "method": {"name": "r²SCAN", "program": "dft", "known_error": "On metals of V to Ni other than oxides and halides in our tests, it told rightly whether a magnet has a net moment or is an antiferromagnet in 82 of 96, made strong magnets' net moments 14% too large on average, and gave moments to 13 of 22 that have no magnetic order. Its competing phases and elements may have used any of our builds. Put on one zero, their energies agreed within 0.13 meV per atom in nine of ten, but about one magnetic run in fifty ended in another state."}, "notes": ["The moments are spins alone, and a site's is that within a sphere whose radius is about 0.4 of its atom's shortest bond.", "A label such as Y6 counts that element's sites, in the structure's order.", "The values with spin–orbit coupling rest on a further run, with no atom moved and the spins started along c. All the others leave it out.", "r²SCAN puts the magnetic metals Cr, Fe and Co too low in energy beside many of their compounds, so one that has been made can seem unstable, most of all where that element is among its competing phases.", "Plain r²SCAN's moments in the antiferromagnetic metals that we tested were about right where the measured ones are large, but 1 to 2 μB too high where those are about 2 μB or less. Plain r²SCAN also gives moments, small or large, to many metals that have no magnetic order."], "caution": "Some of these results are doubtful; see the notes after them.", "values": {"magnetic_order": "antiferromagnetic", "kind_of_order_is_decided_in_this_method": true, "net_moment_μB_per_formula_unit": 0.0, "site_moments_μB": {"Y6": [0.15, -0.15], "Y3": [0.04, -0.04], "Y4": [0.14, -0.14], "Co2": [1.3, -1.3], "Co1": [1.27, -1.27]}, "with_spin_orbit": {"sizes_of_spin_moments_μB": {"Y": {"from": 0.0, "to": 0.15}, "Co": 1.28}}, "without_it_on_the_same_k_points": {"sizes_of_spin_moments_μB": {"Y": {"from": 0.0, "to": 0.15}, "Co": 1.28}}, "list_of_orders": [{"order": "spins opposed in none of the Co–Co pairs at 2.17 Å, none at 4.16 Å and all at 8.25 Å", "energy_meV_per_magnetic_atom": -10.8}, {"order": "the ground state's order (spins opposed in none of the Co–Co pairs at 2.17 Å, half at 4.16 Å and half at 8.25 Å)", "energy_meV_per_magnetic_atom": -7.6}, {"order": "parallel spins on Co", "energy_meV_per_magnetic_atom": 0}, {"order": "spins opposed in none of the Co–Co pairs at 2.17 Å, all at 4.16 Å and none at 8.25 Å", "energy_meV_per_magnetic_atom": 35}, {"order": "spins opposed in all of the Co–Co pairs at 2.17 Å, none at 4.16 Å and all at 8.25 Å (0.3 μB on Co)", "energy_meV_per_magnetic_atom": 78}]}, "structure": {"cell": {"a": 7.215, "b": 7.311, "c": 8.527, "alpha": 89.75, "beta": 67.98, "gamma": 89.09}, "sites": [["Y", "1a", 0, 0, 0], ["Y", "1e", 0.5, 0.5, 0], ["Y", "2i", 0.0547, 0.6782, 0.2803], ["Y", "2i", 0.2141, 0.1818, 0.253], ["Y", "2i", 0.2862, 0.677, 0.7483], ["Y", "2i", 0.4421, 0.1754, 0.7204], ["Co", "2i", 0.1068, 0.3927, 0.9978], ["Co", "2i", 0.3959, 0.8936, 0.9962], ["Au", "2i", 0.1793, 0.9815, 0.5702], ["Au", "2i", 0.3177, 0.4874, 0.4286]], "relaxed_in": "r²SCAN", "starting_structure": "a calculated one from the Alexandria database"}, "ground_state": {"method": "r²SCAN", "program": "dft", "energy_above_hull_meV_per_atom": 94}, "notes_on_the_results": {"notes": ["By their coarse meshes of k-points, the list's energies can be several meV off.", "The crystal's relaxation began in space group Cmce with 18 atoms in the primitive cell, and didn't keep that symmetry.", "Spins are parallel out to 4.17 Å, and opposed in all of the Co1–Co2 pairs at 4.20 Å and in all at 4.24 Å. The spins form alternating (1 −1 0) layers, 1.1 to 2.8 Å apart.", "This is the lowest state found from 12 collinear starts. The list's distances and energies, per Co, are from rougher runs with fewer k-points, on the structure relaxed from parallel spins. With the two compared states relaxed and with the full k-points, this state lies 18.4 meV per Co below the state whose large Co spins are parallel. The order that is lowest in the list ends 7.8 meV per Co above this one. The list leaves out further states, from +36 up.", "This order ends lower than in the list, after a relaxation that strains the crystal by up to 3.1% and shifts atoms by up to 0.29 Å."]}}